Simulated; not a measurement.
{"formula": "La4SnAs2Se", "space_group": "P2/m", "property": "electric field gradients and quadrupole couplings", "method": {"name": "r²SCAN+rVV10", "program": "dft", "known_error": "In our tests on 74 crystals, 83 quadrupole couplings of various elements lay typically 10% from the measured ones, and within 25% four times in five, though small ones can be far off."}, "notes": ["The gradients are for atoms at rest. Vzz is the tensor's principal value of largest size. A coupling is the size of eQVzz/h, for the isotope's tabulated quadrupole moment Q (Stone, IAEA, INDC(NDS)-0833, 2021). A site's number counts its element's sites in the structure's order.", "Spin–orbit coupling is left out, which can move the gradients at and beside Sn. In our tests it moved some heavy elements' by next to nothing, and Bi's in Bi₂Se₃ by over half."], "caution": "Some of these results are doubtful; see the notes after them.", "structure": {"cell": {"a": 7.662, "b": 4.395, "c": 7.696, "beta": 109.16}, "sites": [["La", "2m", 0.2472, 0, 0.739], ["La", "2n", 0.2579, 0.5, 0.2617], ["Sn", "1a", 0, 0, 0], ["As", "1f", 0, 0.5, 0.5], ["As", "1g", 0.5, 0, 0.5], ["Se", "1e", 0.5, 0.5, 0]], "relaxed_in": "r²SCAN+rVV10", "starting_structure": "a calculated one from the Alexandria database"}, "values": {"sites": {"La1": {"Vzz_1e21_V_per_m2": -5.88, "asymmetry": 0.04, "isotope": "139La", "quadrupole_coupling_size_MHz": 29.3, "highest_NQR_line_MHz": 6.27}, "La2": {"Vzz_1e21_V_per_m2": 5.15, "asymmetry": 0.03, "isotope": "139La", "quadrupole_coupling_size_MHz": 25.7, "highest_NQR_line_MHz": 5.5}, "Sn": {"Vzz_1e21_V_per_m2": 6.62, "asymmetry": 0.19}, "As1": {"Vzz_1e21_V_per_m2": 1.15, "asymmetry": 0.08, "Vzz_axis": "at 49° to its shortest bond (to La)", "isotope": "75As", "quadrupole_coupling_size_MHz": 8.63, "highest_NQR_line_MHz": 4.32}, "As2": {"Vzz_1e21_V_per_m2": -1.39, "asymmetry": 0.29, "Vzz_axis": "at 49° to its shortest bond (to La)", "isotope": "75As", "quadrupole_coupling_size_MHz": 10.5, "highest_NQR_line_MHz": 5.31}, "Se": {"Vzz_1e21_V_per_m2": -2.52, "asymmetry": 0.24}}}, "ground_state": {"method": "r²SCAN+rVV10", "program": "dft", "energy_above_hull_meV_per_atom": 52, "magnetic_order": "none"}, "notes_on_the_results": {"notes": ["By Löwdin's projections, As1's p orbital along the axis of Vzz holds 1.32 electrons, and the two across it 1.32 each on average; As2's p orbital along the axis of Vzz holds 1.32 electrons, and the two across it 1.31 each on average. These counts move charge from anions to cations, so they compare only between sites with like neighbours, and to about 0.03 electron. In our tests an imbalance of under 0.2 electron followed the gradient poorly.", "At La1, La2, Sn and Se, a coarser mesh of k-points may change the gradient by up to a quarter, or by 0.04 × 10²¹ V/m² where it is small."]}, "run_times": {"this_property": ["r²SCAN+rVV10 single point with electric field gradients, 2 runs (8 atoms): 20 s (784 k-points) and 42 s (1,620 k-points) on 16 vCPUs (AMD EPYC).", "r²SCAN+rVV10 single point (8 atoms, 384 k-points): 19 s on 16 vCPUs (AMD EPYC).", "Together these used 22 vCPU-minutes."]}}